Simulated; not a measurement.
{"formula": "Ag3Bi3AlS8", "space_group": "R-3m", "property": "plasma frequency and Fermi velocity", "method": {"name": "r²SCAN", "program": "The DFT code and BoltzTraP2 26.3.1", "known_error": "In our tests on 28 metals, its plasma frequencies missed the measured ones by 13% in the median and were mostly too high, most of all in the magnets Fe and FeSn, at 1.7 and 2.6 times the measured."}, "notes": ["BoltzTraP2 interpolated the bands from 489 irreducible k-points. The sums over the Fermi surface are at 300 K, without spin–orbit coupling. The plasma frequency is Drude's, unscreened. All electrons are taken to have one mean free path λ, which isn't calculated. Correlations that make electrons heavier are left out."], "structure": {"cell": {"a": 7.823, "c": 18.913}, "sites": [["Ag", "9d", 0.5, 0, 0.5], ["Bi", "9e", 0.5, 0, 0], ["Al", "3a", 0, 0, 0], ["S", "6c", 0, 0, 0.2467], ["S", "18h", 0.1474, 0.8526, 0.0778]], "relaxed_in": "r²SCAN", "starting_structure": "a calculated one from the Alexandria database"}, "values": {"plasma_frequency_eV": 2.51, "rms_fermi_velocity_1e5_m_per_s": 4.21, "resistivity_times_mean_free_path_1e-16_ohm_m2": 35.1, "lowest_plasma_frequency_eV": 2.22, "highest_plasma_frequency_eV": 2.64, "resistivity_times_mean_free_path_along_best_axis_1e-16_ohm_m2": 33.1, "resistivity_times_mean_free_path_along_worst_axis_1e-16_ohm_m2": 40.0}, "ground_state": {"method": "r²SCAN", "program": "dft", "energy_above_hull_meV_per_atom": 58, "magnetic_order": "none"}, "notes_on_the_results": {"notes": ["The plasma frequency is 2.64 eV in the ab plane and 2.22 along c, with a root mean square of 2.51. On their own k-mesh, these sums have 0.30 states per eV and atom at the Fermi level.", "The resistivity times λ is 33.1 × 10⁻¹⁶ Ω m² in the ab plane and 40.0 along c, with a harmonic mean of 35.1.", "The remaining notes are on the crystal's structure and ground state.", "The ground state's Fermi level lies about 0.4 eV below a gap of about 1.0 eV, with 1 hole between them for every 15 atoms."]}, "run_times": {"this_property": ["r²SCAN single point with band energies, 7 runs (15 atoms, 5×5×5 k-mesh): from 8 s (bands at 32 k-points) to 26 s (bands at 320 k-points) on 16 vCPUs, summing to 2.2 min.", "BoltzTraP2, band interpolation and Boltzmann transport, 4 runs (15 atoms, 5 bands): from 3 s (32 irreducible k-points) to 4 s (489 irreducible k-points) on 4 vCPUs (AMD EPYC), summing to 13 s.", "Together these used 36 vCPU-minutes."]}}